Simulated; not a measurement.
{"formula": "Sc6Co5Al", "space_group": "Immm", "property": "orbital make-up of the electronic states", "method": {"name": "r²SCAN, with Löwdin's projections of the states", "program": "our DFT code", "known_error": "In our tests on 61 crystals, our DFT code and VASP agreed within 0.05 eV on a centre and 1 point on a share nine times in ten, but another choice of orbitals often changes a share by 10 to 60% of itself, and typically moves a centre by 0.1 eV, or by 0.3 for an early metal's d and 0.7 for a metal's p."}, "notes": ["Our DFT code projects the states on free atoms' orbitals, made orthogonal by Löwdin's method, and our own script averages over energy, so counts and shares are approximate.", "A shell's centre is the mean energy of the middle 80% of its filled states, over all its element's atoms, and its marks are the means around their 10% and 90% points. Its count includes its share of the bonds, so a formally empty shell has one too.", "Energies are from the Fermi level, and states are counted down to −12 eV, or −17 for Sc 3d and Al 3p. A shell may have gaps between its marks, so its centre is a mean and needn't be a level. Weight in a distant band can pull a mark far out, and the centre too.", "Densities of states are of both spins, and are converged to about 5%, except beside narrow peaks and in dips. Those at the Fermi level are averaged over about 0.1 eV, so beside a steep edge they take in its tail.", "The rest of the states lies in shells that aren't named, such as most elements' outer s, or in no orbital, as between the atoms. Most metals' empty p shells aren't projected on, so their neighbours' counts and shares take in part of that weight.", "The d shell of Sc is wide enough to take in part of the neighbours' states, so its weight in the filled states and at the Fermi level can be too high.", "The remaining notes are on the crystal's structure and ground state.", "r²SCAN puts the magnetic metals Cr, Fe and Co too low in energy beside many of their compounds, so one that has been made can seem unstable, most of all where that element is among its competing phases.", "r²SCAN can give a metal moments that are too large, or that the real one lacks, and can choose the wrong order."], "values": {"filled_shells": {"Sc 3d": {"electrons_per_atom": 2.0, "centre_eV": -1.71, "lower_mark_eV": -3.5, "upper_mark_eV": -0.5}, "Co 3d": {"electrons_per_atom": 7.8, "centre_eV": -1.85, "lower_mark_eV": -3.0, "upper_mark_eV": -0.9}, "Al 3p": {"electrons_per_atom": 2.8, "centre_eV": -2.13, "lower_mark_eV": -4.3, "upper_mark_eV": -0.4}}, "states_at_the_fermi_level_per_eV_per_atom": 0.56, "mean_states_per_eV_per_atom_in_ranges_from_the_fermi_level": {"−1.5 to 0 eV": 1.26, "−0.3 to 0 eV": 0.49, "0 to 0.3 eV": 0.56, "0 to 1.5 eV": 0.47}, "shares_at_the_fermi_level_percent": {"Sc 3d": 48, "Co 3d": 22, "Al 3p": 6, "the rest": 24}, "states_at_the_fermi_level_per_eV_per_atom_of_its_element": {"Sc 3d": 0.54, "Co 3d": 0.29, "Al 3p": 0.41}}, "structure": {"cell": {"a": 4.519, "b": 6.451, "c": 13.529}, "sites": [["Sc", "4g", 0, 0.2315, 0], ["Sc", "8l", 0, 0.2588, 0.3273], ["Co", "2b", 0, 0.5, 0.5], ["Co", "4i", 0, 0, 0.1668], ["Co", "4j", 0.5, 0, 0.3404], ["Al", "2c", 0.5, 0.5, 0]], "relaxed_in": "r²SCAN", "starting_structure": "a calculated one from the Alexandria database"}, "ground_state": {"method": "r²SCAN", "program": "our DFT code", "energy_above_hull_meV_per_atom": 26, "magnetic_order": "ferromagnetic"}, "notes_on_the_results": {"notes": ["Within 1.5 eV of the Fermi level the density of states, per eV and atom and averaged over about 0.1 eV, is highest (2.04) at −1.40 eV. It stays above half of that from −2.33 to −0.63 eV, which reaches beyond those 1.5 eV. Within 1.5 eV of the Fermi level it is lowest (0.29) at +0.70 eV."]}, "run_times": {"this_property": ["Our DFT code, r²SCAN single point with density of states (12 atoms, 8×8×8 k-mesh, 15×15×15 k-mesh for the density of states, spin-polarised): 2.3 min on 16 vCPUs (AMD EPYC)."]}}